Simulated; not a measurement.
{"formula": "Cu2NpI6", "space_group": "C2/m", "property": "band gap", "method": {"name": "HSE06, without phonons or spin–orbit coupling", "program": "dft"}, "notes": ["HSE06 exaggerates a metal's splitting of the spins, and can make a half-metal of one that really has no such gap, or no moments.", "The calculation keeps the crystal's symmetry, so it could miss a gap that needs orbitals or charges to order, or atoms to pair.", "The remaining notes are on the crystal's structure and ground state.", "r²SCAN binds monovalent Cu in halides too weakly against divalent Cu and the metal, by 0.3 to 0.5 eV for each Cu atom in our tests against measurement. So it makes the real CuCl, CuBr and CuI unstable, and halides with less Cu too stable.", "A partly filled 5f shell has several states in r²SCAN, and a calculation can end in one that is up to 0.1 eV per atom above the lowest, with another gap and another ranking of the magnetic orders.", "The ground state's moments on neptunium are the spins alone, without the orbital moments that spin–orbit coupling brings. The real moments on neptunium, and their order, may be quite different, or they may vanish.", "r²SCAN puts the filled 5f levels of neptunium too high and the empty ones too low, which can close a gap, and then makes its magnetic order unreliable.", "Without a U, r²SCAN+rVV10 can turn an insulating oxide or halide with moments into a metal.", "r²SCAN+rVV10 can give a metal moments that are too large, or that the real one lacks, and can choose the wrong order."], "caution": "Some of these results are doubtful; see the notes after them.", "values": {"band_gap_eV": 0.0, "gap_of_one_spin_eV": 2.97}, "structure": {"cell": {"a": 15.989, "b": 4.255, "c": 10.06, "beta": 99.96}, "sites": [["Cu", "4i", 0.2077, 0, 0.4009], ["Np", "2a", 0, 0, 0], ["I", "4i", 0.047, 0, 0.307], ["I", "4i", 0.2132, 0, 0.6618], ["I", "4i", 0.3637, 0, 0.0246]], "relaxed_in": "r²SCAN+rVV10", "starting_structure": "a calculated one from the Alexandria database"}, "ground_state": {"method": "r²SCAN+rVV10", "program": "dft", "energy_above_hull_meV_per_atom": 64, "band_gap_eV": 0.0, "band_gap_with_spin_orbit_eV": 0.0, "magnetic_order": "ferromagnetic", "kind_of_order_is_decided_in_this_method": false}, "notes_on_the_results": {"notes": ["It is a half-metal in HSE06: the minority spin has a gap of 2.97 eV, with the Fermi level about 0.1 eV above the gap's lower edge.", "In r²SCAN+rVV10 it isn't a half-metal.", "The remaining notes are on the crystal's structure and ground state.", "The crystal's relaxation moved far from the starting structure.", "The magnetic order is undecided, since the lowest states are too close to rank with confidence."], "on_the_method": {"known_error": "In our tests HSE06 and r²SCAN disagreed on which magnets are half-metals, as on Co₂MnSi and Co₂FeSi, and we have no test of one spin's gap against measurement."}}, "run_times": {"this_property": ["HSE06 single point with band energies (9 atoms, 60 k-points, bands at 9 k-points, spin-polarised): 60 min on 16 vCPUs (Intel Xeon).", "HSE06 single point with band energies, 3 runs (9 atoms, 60 k-points, bands at 9 k-points, spin-polarised): 17 to 25 min each on 32 vCPUs (Intel Xeon), summing to 64 min.", "PBEsol+U single point, 3 runs (9 atoms, 10 k-points, spin-polarised): 26 s to 2.9 min each on 4 vCPUs (Intel Xeon), summing to 4.0 min.", "PBEsol+U search for the lowest filling of the orbitals (9 atoms, 10 k-points, spin-polarised, light settings): 63 s on 4 vCPUs (Intel Xeon).", "Together these used 51 vCPU-hours."]}}